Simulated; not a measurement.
{"formula": "Na3FeIn2O6", "space_group": "C2/m", "property": "altermagnetism and spin splitting", "method": {"name": "r²SCAN+U (U = 2.5 eV on Fe)", "program": "dft", "known_error": "Its classing of a given order agreed with a second analysis for all 137 antiferromagnets in our tests, so it is as sure as the calculated order and structure."}, "notes": ["These values belong to the calculated collinear order, which may well not be the real one, and another order would have others.", "The remaining notes are on the crystal's structure and ground state.", "In our tests on oxides, the gap in r²SCAN with a U missed measured ones by 0.5 eV on average, and was about as often too wide as too narrow.", "r²SCAN+U can choose the wrong magnetic order, or give one to a crystal that really has none."], "values": {"is_altermagnet": false, "largest_spin_moment_within_a_sphere_μB": 4.05}, "structure": {"cell": {"a": 5.499, "b": 9.527, "c": 5.71, "beta": 108.72}, "sites": [["Na", "2a", 0, 0, 0], ["Na", "4g", 0, 0.3357, 0], ["Fe", "2d", 0, 0.5, 0.5], ["In", "4h", 0, 0.1668, 0.5], ["O", "4i", 0.2516, 0, 0.7082], ["O", "8j", 0.2292, 0.3408, 0.7106]], "relaxed_in": "r²SCAN+U (U = 2.5 eV on Fe)", "starting_structure": "a calculated one from the Alexandria database"}, "ground_state": {"method": "r²SCAN+U", "program": "dft", "energy_above_hull_meV_per_atom": 18, "magnetic_order": "antiferromagnetic"}, "notes_on_the_results": {"notes": ["In the calculated order, spins are opposed in 2/3 of the Fe–Fe pairs at 5.50 Å and in none at 5.71 Å. The real crystal's pattern can be another.", "It isn't an altermagnet, since a translation takes one spin's atoms to the other's, which makes the two spins' bands the same at every k-point. None of the orders that were searched is one."]}}